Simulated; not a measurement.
{"material": "P4₁32 Mo₃Al₂C(110) on P2₁/m MoTe₂(001)", "family": "joints between two conductors", "design": {"substrate": "MoTe2 P2_1/m", "film": "Mo3Al2C", "fit": 1}, "method": "One abrupt interface between two stoichiometric slabs in vacuum, at 0 K, with the film strained to the substrate. Indices are on the axes of each space group's standard setting. Each crystal was relaxed beforehand in r²SCAN+rVV10 in VASP. The learned potential PET-MAD ranked its faces and endings, and with D3 chose the arrangement, and but for magnetic metals and some other magnets set the film's thinning and inner displacements and each slab's far face, which DFT holds as they are. r²SCAN+rVV10 in our DFT code (PAW, 480 eV, dipole correction) relaxed up to 6 Å on each side of the interface, and the same atoms of each slab alone, for up to three pairs of endings. The values are those of the pair with the highest work of separation less the cost of its two cuts, which is the potential's less what the bare slabs gain in DFT.", "check_against_measurements": {"summary": "The works were compared with published values for 30 pairs. The 6 pairs of solid elements, whose values rest on estimated surface energies, were 0.27 J/m² off (root mean square), but the 24 of a metal on a carbide, nitride or boride, mostly measured as liquid drops and then raised by 28% (the median by which the solid metals' calculated surface energies exceed their liquids' measured surface tensions), were 1.3 J/m² too high on average, and their differences hardly beat predicting none (1.15 against 1.26 J/m²). The work functions of 41 faces, nearly all of elements, were 0.31 eV off, and 0.11 eV too low on average. Works between other compounds, and the distance, are unchecked. About a fifth of the library was added after this comparison: most of its magnets, ordered alloys and semimetals, every crystal of over 24 atoms, and those with Pr, Nd or a noble gas.", "properties": {"work of separation": {"bar": "missed, with an error in a change of 1.18 J/m², against a bar of 0.45 and 1.44 for predicting no change", "least_change_taken_as_resolved": "1.45 J/m²"}, "contact potential": {"bar": "missed, with an error in a change of 0.41 eV, against a bar of 0.30 and 0.82 for predicting no change", "least_change_taken_as_resolved": "0.45 eV"}}}, "warnings": ["Nothing tests how far the two crystals would react in time, or whether this interface could be grown. Other faces, endings or oxygen contents can give very different values."], "caution": "Some of these results are doubtful; see the notes after them.", "substrate": {"formula": "MoTe2", "space_group": "P2_1/m", "lattice_lengths_A": [6.331, 3.497, 14.167], "face": "(001)", "cells_in_the_ending": 1, "outer_planes_before_relaxing": "Te, Te at 0.6 Å, Mo₂ at 2.1 Å", "on_the_relaxed_bare_face": "each element's outermost atom lies at a depth of 0.0 Å for Te and 1.9 Å for Mo", "bare_work_function_eV": 4.74}, "film": {"formula": "Mo3Al2C", "space_group": "P4_132", "lattice_lengths_A": [6.846, 6.846, 6.846], "face": "(110)", "cells_in_the_ending": 1, "outer_planes_before_relaxing": "Mo₂Al₂, Mo₂Al₂ at 1.0 Å, Al₂C at 1.8 Å, Mo₂ at 2.1 Å", "on_the_relaxed_bare_face": "each element's outermost atom lies at a depth of 0.0 Å for Al, 0.4 Å for Mo and 2.0 Å for C", "note": "The lattice lengths are the unstrained crystal's, and the bare levels the strained film's.", "bare_work_function_eV": 4.25}, "fit": "2 cells of Mo₃Al₂C(110) on 6 of MoTe₂(001), with [001] along [010], in 132.8 Å² and 216 atoms; the film is strained by +2.2% and −1.9% in the plane and −0.3% along its normal", "values": {"work_of_separation_J_per_m2": 1.18, "shortest_distance_across_A": 2.57, "contact_potential_eV": -0.5}, "standard_errors": {"contact_potential_eV": 0.01}, "definitions": {"work_of_separation_J_per_m2": "The energy to part the interface into two relaxed slabs, with the film still strained.", "shortest_distance_across_A": "The shortest distance between an atom of the substrate and one of the film.", "contact_potential_eV": "The film's work function less the substrate's, on the bare faces that join.", "standard_errors": "Rough allowances for tied endings, a field in a slab, charge in r²SCAN's bands or a semimetal's gap on the k-mesh. They aren't statistical, and leave out the method's own error."}, "search": ["the learned potential PET-MAD, with D3's dispersion, relaxed 48 placings of 6 pairs of endings, and has a work of separation of 1.36 J/m² for this one", "MoTe₂ ends, before relaxing and in one cell of its face, in Te, Te at 0.6 Å, Mo₂ at 2.1 Å", "Mo₃Al₂C ends, before relaxing and in one cell of its face, in Mo₂Al₂, Mo₂Al₂ at 1.0 Å, Al₂C at 1.8 Å, Mo₂ at 2.1 Å", "Mo₃Al₂C is chiral, and the search may have laid it in either hand"], "other_endings": ["in the same DFT with MoTe₂ ending in another arrangement of the same planes, which ranks 0.00 J/m² behind: contact potential −0.51 eV and work of separation 1.18 J/m², with a bare work function of 4.76 eV for MoTe₂ and Al–Te nearest across (its joined cell's furthest atom, of Al, moved 1.89 Å; less sure, for a rearranged joined cell)", "in the same DFT with MoTe₂ ending in another arrangement of the same planes and Mo₃Al₂C ending in Mo₂Al₂, Al₂C at 0.8 Å, Mo₂ at 1.2 Å, Mo at 1.6 Å, which ranks 0.11 J/m² behind: contact potential −0.33 eV and work of separation 0.91 J/m², with a bare work function of 4.76 eV for MoTe₂, a bare work function of 4.43 eV for Mo₃Al₂C and Al–Te nearest across (its joined cell's furthest atom, of Te, moved 0.97 Å)", "another pair of endings ties with the first, in this ranking or in the potential's alone, so its values could have come first"], "bonding": "shortest distance across 2.57 Å (Al–Te, the film's atom first); contacts within 1.17 times their covalent radii and 0.7 Å of both atoms' shortest: Al–Te 3.0 per nm² at 2.57–2.80 Å, Mo–Te 8.3 per nm² at 2.72–3.27 Å", "structure": {"cell_A": [[6.995, 0.0, 0.0], [0.0, 18.992, 0.0], [0.0, 0.0, 40.32]], "symbols": "Te Te Mo Mo Te Te Te Te Mo Mo Te Te Te Te Mo Mo Te Te Te Te Mo Mo Te Te Te Te Mo Mo Te Te Te Te Mo Mo Te Te Te Te Mo Mo Te Te Te Te Mo Mo Te Te Te Te Mo Mo Te Te Te Te Mo Mo Te Te Te Te Mo Mo Te Te Te Te Mo Mo Te Te Al Al C Mo Mo Mo Mo Mo C C Mo Mo Mo Al Al C Al Al Mo Mo Mo Mo Al Al Al Al C Mo Mo Mo Mo Mo C C Mo Mo Mo Al Al C Al Al Mo Mo Mo Mo Al Al Al Al C Mo Mo Mo Mo Mo C C Mo Mo Mo Al Al C Al Al Mo Mo Mo Mo Al Al Al Al C Mo Mo Mo Mo Mo C C Mo Mo Mo Al Al C Al Al Mo Mo Mo Mo Al Al Al Al C Mo Mo Mo Mo Mo C C Mo Mo Mo Al Al C Al Al Mo Mo Mo Mo Al Al Al Al C Mo Mo Mo Mo Mo C C Mo Mo Mo Al Al C Al Al Mo Mo Mo Mo Al Al", "substrate_atoms": 72, "positions_from_the_learned_potential_A": [[2.62, 3.63, 6.84], [0.87, 0.44, 7.42], [0.88, 4.3, 8.79], [2.62, 2.01, 8.99], [2.62, 5.86, 10.34], [0.87, 2.67, 10.94], [0.92, 6.65, 13.69], [2.67, 3.2, 14.4], [2.46, 5.79, 15.65], [0.73, 1.91, 15.97], [0.95, 4.42, 17.48], [2.73, 1.36, 17.66], [2.62, 9.96, 6.84], [0.87, 6.77, 7.42], [0.88, 10.63, 8.79], [2.62, 8.34, 8.99], [2.62, 12.19, 10.34], [0.87, 9.0, 10.94], [0.74, 12.87, 13.87], [2.5, 9.72, 14.27], [2.24, 12.05, 15.88], [0.96, 8.23, 15.96], [0.81, 10.54, 17.71], [2.6, 7.34, 17.89], [2.62, 16.29, 6.84], [0.87, 13.1, 7.42], [0.88, 16.96, 8.79], [2.62, 14.67, 8.99], [2.62, 18.52, 10.34], [0.87, 15.33, 10.94], [0.9, 0.14, 13.9], [2.56, 15.87, 14.63], [2.49, 18.43, 15.89], [0.56, 14.45, 16.07], [0.98, 16.87, 17.59], [2.61, 13.89, 17.75], [6.12, 3.63, 6.84], [4.37, 0.44, 7.42], [4.37, 4.3, 8.79], [6.12, 2.01, 8.99], [6.11, 5.86, 10.34], [4.37, 2.67, 10.94], [4.44, 6.36, 13.82], [6.26, 3.36, 14.22], [6.42, 5.84, 15.7], [4.74, 1.79, 15.89], [4.47, 4.33, 16.85], [6.23, 1.27, 18.13], [6.12, 9.96, 6.84], [4.37, 6.77, 7.42], [4.37, 10.63, 8.79], [6.12, 8.34, 8.99], [6.11, 12.19, 10.34], [4.37, 9.0, 10.94], [4.29, 12.69, 14.09], [6.07, 9.61, 14.41], [6.26, 12.0, 15.93], [4.12, 8.1, 15.79], [4.21, 10.55, 17.12], [5.97, 7.51, 17.69], [6.12, 16.29, 6.84], [4.37, 13.1, 7.42], [4.37, 16.96, 8.79], [6.12, 14.67, 8.99], [6.11, 18.52, 10.34], [4.37, 15.33, 10.94], [4.44, 18.94, 14.04], [6.12, 16.02, 14.4], [6.37, 18.45, 16.0], [4.59, 14.45, 16.03], [4.45, 16.98, 17.33], [5.99, 13.56, 18.13], [1.87, 13.15, 33.48], [4.61, 9.29, 33.48], [6.74, 15.97, 33.44], [6.27, 13.96, 32.85], [0.21, 8.48, 32.85], [6.76, 11.22, 32.63], [1.35, 15.52, 32.22], [5.12, 16.42, 32.22], [4.93, 12.44, 32.39], [1.55, 9.99, 32.39], [3.23, 11.22, 31.95], [2.68, 8.46, 31.46], [3.8, 13.98, 31.46], [5.37, 9.4, 31.06], [1.11, 13.05, 31.06], [3.24, 15.97, 31.28], [0.15, 17.17, 30.37], [6.33, 14.77, 30.37], [0.95, 10.42, 30.27], [5.53, 12.01, 30.28], [4.44, 16.73, 29.53], [2.05, 15.21, 29.54], [3.64, 10.03, 29.35], [2.84, 12.41, 29.35], [1.92, 8.31, 28.69], [4.57, 14.13, 28.69], [6.74, 11.22, 28.68], [6.2, 9.2, 28.32], [0.28, 13.24, 28.31], [6.74, 15.96, 27.98], [1.5, 10.75, 27.5], [4.99, 11.68, 27.49], [4.99, 17.12, 27.49], [1.5, 14.8, 27.49], [3.24, 15.97, 27.01], [2.71, 13.23, 26.67], [3.78, 9.2, 26.68], [5.4, 14.14, 26.28], [1.08, 8.3, 26.29], [3.24, 11.21, 26.31], [0.16, 12.41, 25.64], [6.32, 10.02, 25.64], [0.96, 15.16, 25.45], [5.52, 16.77, 25.44], [4.46, 12.01, 24.72], [2.05, 10.41, 24.69], [3.64, 14.75, 24.57], [2.82, 17.16, 24.56], [1.89, 13.03, 23.88], [4.64, 9.36, 23.83], [6.73, 15.96, 23.83], [6.21, 13.95, 23.49], [0.31, 8.45, 23.56], [6.78, 11.19, 23.15], [1.52, 15.51, 22.73], [4.91, 16.42, 22.76], [5.02, 12.34, 22.7], [1.45, 10.03, 22.61], [3.25, 11.18, 22.21], [2.72, 8.47, 21.97], [3.75, 13.91, 22.01], [5.44, 9.45, 21.3], [1.11, 13.14, 21.39], [3.24, 15.91, 21.5], [0.28, 7.74, 20.67], [6.24, 14.85, 20.79], [0.97, 10.56, 20.6], [5.7, 12.17, 20.77], [4.37, 16.83, 20.06], [2.02, 15.41, 19.99], [3.45, 9.78, 19.68], [3.06, 12.45, 19.89], [1.87, 3.66, 33.48], [4.61, 18.79, 33.48], [6.74, 6.47, 33.44], [6.27, 4.46, 32.85], [0.21, 17.98, 32.85], [6.76, 1.73, 32.63], [1.35, 6.02, 32.22], [5.12, 6.92, 32.22], [4.93, 2.94, 32.39], [1.55, 0.5, 32.39], [3.23, 1.73, 31.95], [2.68, 17.96, 31.46], [3.8, 4.49, 31.46], [5.37, 18.9, 31.06], [1.11, 3.55, 31.06], [3.24, 6.47, 31.28], [0.15, 7.67, 30.37], [6.33, 5.27, 30.37], [0.95, 0.93, 30.27], [5.53, 2.52, 30.28], [4.44, 7.23, 29.53], [2.05, 5.71, 29.54], [3.64, 0.54, 29.35], [2.84, 2.91, 29.35], [1.92, 17.81, 28.69], [4.57, 4.63, 28.69], [6.74, 1.72, 28.68], [6.2, 18.7, 28.32], [0.28, 3.74, 28.31], [6.74, 6.47, 27.98], [1.5, 1.25, 27.5], [4.99, 2.19, 27.49], [4.99, 7.63, 27.49], [1.5, 5.31, 27.49], [3.24, 6.47, 27.01], [2.71, 3.74, 26.67], [3.78, 18.7, 26.68], [5.4, 4.64, 26.28], [1.08, 17.79, 26.29], [3.24, 1.72, 26.31], [0.16, 2.92, 25.64], [6.32, 0.52, 25.64], [0.96, 5.66, 25.45], [5.52, 7.27, 25.44], [4.45, 2.52, 24.72], [2.01, 0.94, 24.76], [3.64, 5.26, 24.54], [2.84, 7.68, 24.55], [1.85, 3.58, 23.82], [4.57, 18.89, 23.92], [6.74, 6.45, 23.88], [6.2, 4.43, 23.49], [0.27, 17.96, 23.52], [6.77, 1.74, 23.21], [1.43, 6.0, 22.63], [5.1, 6.94, 22.6], [4.98, 2.83, 22.69], [1.5, 0.53, 22.77], [3.19, 1.72, 22.26], [2.67, 17.96, 21.91], [3.77, 4.44, 22.0], [5.38, 18.83, 21.51], [1.3, 3.44, 21.15], [3.26, 6.47, 21.62], [0.17, 17.19, 20.66], [6.39, 5.21, 20.69], [0.76, 0.78, 20.88], [5.69, 2.49, 20.79], [4.55, 7.16, 20.07], [2.03, 5.77, 20.05], [3.56, 0.54, 19.94], [4.18, 4.31, 19.43]], "relaxed_positions_A": [[2.62, 3.63, 6.84], [0.87, 0.44, 7.42], [0.88, 4.3, 8.79], [2.62, 2.01, 8.99], [2.62, 5.86, 10.34], [0.87, 2.67, 10.94], [0.91, 6.45, 13.8], [2.67, 3.06, 14.55], [2.58, 5.7, 15.75], [0.72, 1.74, 16.1], [0.96, 4.35, 17.53], [2.72, 1.24, 17.77], [2.62, 9.96, 6.84], [0.87, 6.77, 7.42], [0.88, 10.63, 8.79], [2.62, 8.34, 8.99], [2.62, 12.19, 10.34], [0.87, 9.0, 10.94], [0.76, 12.74, 14.04], [2.52, 9.63, 14.45], [2.48, 12.03, 15.97], [0.86, 8.08, 16.0], [0.79, 10.43, 17.65], [2.54, 7.31, 17.92], [2.62, 16.29, 6.84], [0.87, 13.1, 7.42], [0.88, 16.96, 8.79], [2.62, 14.67, 8.99], [2.62, 18.52, 10.34], [0.87, 15.33, 10.94], [0.9, -0.01, 14.05], [2.6, 15.75, 14.74], [2.61, 18.34, 15.98], [0.62, 14.31, 16.22], [1.0, 16.78, 17.64], [2.64, 13.83, 17.93], [6.12, 3.63, 6.84], [4.37, 0.44, 7.42], [4.37, 4.3, 8.79], [6.12, 2.01, 8.99], [6.11, 5.86, 10.34], [4.37, 2.67, 10.94], [4.4, 6.32, 13.82], [6.24, 3.23, 14.38], [6.24, 5.75, 15.77], [4.72, 1.66, 16.04], [4.46, 4.17, 17.07], [6.29, 1.13, 18.32], [6.12, 9.96, 6.84], [4.37, 6.77, 7.42], [4.37, 10.63, 8.79], [6.12, 8.34, 8.99], [6.11, 12.19, 10.34], [4.37, 9.0, 10.94], [4.3, 12.7, 14.06], [6.06, 9.57, 14.5], [6.07, 11.99, 15.99], [4.21, 7.99, 15.9], [4.25, 10.39, 17.31], [5.96, 7.36, 17.86], [6.12, 16.29, 6.84], [4.37, 13.1, 7.42], [4.37, 16.96, 8.79], [6.12, 14.67, 8.99], [6.11, 18.52, 10.34], [4.37, 15.33, 10.94], [4.45, 18.88, 14.08], [6.15, 15.92, 14.58], [6.24, 18.39, 16.09], [4.58, 14.35, 16.17], [4.48, 16.83, 17.53], [6.04, 13.43, 18.25], [1.83, 13.16, 33.69], [4.57, 9.3, 33.69], [6.69, 15.97, 33.65], [6.23, 13.96, 33.06], [0.17, 8.49, 33.06], [6.72, 11.23, 32.84], [1.31, 15.53, 32.43], [5.08, 16.42, 32.44], [4.89, 12.44, 32.61], [1.51, 10.0, 32.61], [3.19, 11.23, 32.16], [2.64, 8.47, 31.67], [3.76, 13.99, 31.67], [5.33, 9.4, 31.27], [1.07, 13.05, 31.27], [3.2, 15.97, 31.49], [0.11, 17.18, 30.58], [6.29, 14.77, 30.58], [0.91, 10.43, 30.48], [5.49, 12.02, 30.49], [4.39, 16.74, 29.75], [2.01, 15.21, 29.75], [3.6, 10.04, 29.57], [2.8, 12.42, 29.57], [1.88, 8.31, 28.9], [4.53, 14.13, 28.9], [6.7, 11.23, 28.9], [6.16, 9.21, 28.53], [0.24, 13.24, 28.53], [6.7, 15.97, 28.19], [1.45, 10.76, 27.71], [4.95, 11.69, 27.71], [4.95, 17.13, 27.71], [1.46, 14.81, 27.71], [3.2, 15.97, 27.23], [2.66, 13.24, 26.88], [3.74, 9.2, 26.89], [5.36, 14.15, 26.49], [1.04, 8.3, 26.5], [3.2, 11.22, 26.52], [0.12, 12.42, 25.85], [6.28, 10.02, 25.85], [0.92, 15.16, 25.66], [5.48, 16.77, 25.66], [4.41, 12.04, 24.9], [2.05, 10.4, 24.85], [3.59, 14.74, 24.77], [2.78, 17.16, 24.77], [1.83, 13.03, 24.05], [4.62, 9.37, 24.0], [6.68, 15.95, 24.02], [6.16, 13.94, 23.65], [0.3, 8.41, 23.82], [6.74, 11.19, 23.33], [1.51, 15.52, 22.92], [4.84, 16.41, 22.95], [4.96, 12.29, 22.87], [1.31, 9.97, 22.72], [3.15, 11.16, 22.38], [2.68, 8.48, 22.2], [3.7, 13.88, 22.21], [5.37, 9.48, 21.43], [1.11, 13.16, 21.55], [3.21, 15.87, 21.69], [0.27, 7.79, 20.89], [6.18, 14.87, 20.98], [0.93, 10.58, 20.7], [5.69, 12.25, 20.94], [4.29, 16.88, 20.24], [2.02, 15.48, 20.13], [3.29, 9.65, 19.83], [3.09, 12.33, 20.04], [1.83, 3.66, 33.69], [4.57, 18.79, 33.69], [6.69, 6.48, 33.65], [6.23, 4.47, 33.06], [0.17, 17.98, 33.06], [6.72, 1.73, 32.84], [1.31, 6.03, 32.43], [5.08, 6.93, 32.44], [4.89, 2.95, 32.61], [1.51, 0.5, 32.61], [3.19, 1.73, 32.16], [2.64, 17.96, 31.67], [3.76, 4.49, 31.67], [5.33, 18.9, 31.27], [1.07, 3.55, 31.27], [3.2, 6.48, 31.49], [0.11, 7.68, 30.58], [6.29, 5.27, 30.58], [0.91, 0.93, 30.48], [5.49, 2.52, 30.49], [4.39, 7.24, 29.75], [2.01, 5.71, 29.75], [3.6, 0.54, 29.57], [2.8, 2.92, 29.57], [1.88, 17.81, 28.9], [4.53, 4.64, 28.9], [6.7, 1.73, 28.9], [6.16, 18.7, 28.53], [0.24, 3.75, 28.53], [6.7, 6.47, 28.19], [1.45, 1.26, 27.71], [4.95, 2.19, 27.71], [4.95, 7.63, 27.71], [1.46, 5.31, 27.71], [3.2, 6.48, 27.23], [2.66, 3.74, 26.88], [3.74, 18.7, 26.89], [5.36, 4.65, 26.49], [1.04, 17.8, 26.5], [3.2, 1.72, 26.52], [0.12, 2.92, 25.85], [6.28, 0.53, 25.85], [0.92, 5.67, 25.66], [5.48, 7.28, 25.66], [4.4, 2.51, 24.91], [1.98, 0.93, 24.97], [3.61, 5.26, 24.75], [2.82, 7.68, 24.76], [1.81, 3.58, 24.02], [4.53, 18.89, 24.12], [6.67, 6.4, 24.11], [6.17, 4.41, 23.64], [0.21, 17.96, 23.68], [6.76, 1.71, 23.41], [1.31, 6.01, 22.79], [5.1, 6.93, 22.79], [4.97, 2.79, 22.87], [1.49, 0.52, 22.96], [3.13, 1.74, 22.44], [2.64, 17.94, 22.1], [3.75, 4.43, 22.24], [5.34, 18.83, 21.69], [1.31, 3.48, 21.35], [3.2, 6.44, 21.92], [0.18, 17.22, 20.75], [6.33, 5.22, 20.91], [0.7, 0.8, 21.07], [5.69, 2.53, 20.98], [4.35, 7.06, 20.22], [2.08, 5.87, 20.2], [3.48, 0.56, 20.13], [4.13, 4.21, 19.66]], "largest_force_eV_per_A": 0.07}, "notes_on_the_results": {"warnings": ["MoTe₂ has few states at its Fermi level, which its faces, strain or doping can therefore move, and it's calculated without spin–orbit coupling.", "The joined cell has rearranged, moving an atom of Al in Mo₃Al₂C by 1.9 Å, and another search could end elsewhere."]}, "run_times": ["structure search with the learned potential PET-MAD and D3 (216 atoms): 464 s on 16 vCPUs (AMD EPYC).", "r²SCAN+rVV10 relaxation of a slab in our DFT code, 7 runs (72 to 216 atoms): 59 to 1,985 s each on 16 vCPUs (AMD EPYC).", "r²SCAN+rVV10 single point of a slab in our DFT code, 3 runs (216 atoms): 302 to 379 s each on 60 vCPUs (AMD EPYC, Intel Xeon).", "r²SCAN+rVV10 single point of a slab in our DFT code, 4 runs (72 to 144 atoms): 69 to 179 s each on 16 vCPUs (AMD EPYC)."]}